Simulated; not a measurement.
{"formula": "Ba2LaCrO6", "space_group": "C2/m", "property": "Bader charges", "method": {"name": "r²SCAN+U (U = 1 eV on Cr), with Bader's analysis of the density", "program": "our DFT code", "known_error": "In our tests on over 100 crystals, our DFT code's and VASP's mean charges of an element differed by 0.01 e in the median, and by about 0.3 e at most, in perchlorates, where our DFT code's match a calculation with all the electrons."}, "notes": ["A Bader charge is not an oxidation state: in a salt it's usually smaller, and in an alloy it also counts how the atoms share the space.", "Our own script averages the atoms' charges, and gives any maximum of the density on a bond between two like atoms of a non-metal or metalloid to those atoms.", "The remaining notes are on the crystal's structure and ground state.", "r²SCAN+U can choose the wrong magnetic order, or give one to a crystal that really has none.", "With a U, an order of the d orbitals can distort a crystal far more than it really does."], "structure": {"cell": {"a": 10.339, "b": 5.921, "c": 5.987, "beta": 124.99}, "sites": [["Ba", "4i", 0.247, 0, 0.7451], ["La", "2a", 0, 0, 0], ["Cr", "2d", 0, 0.5, 0.5], ["O", "4i", 0.2755, 0, 0.2432], ["O", "8j", 0.0173, 0.2764, 0.3001]], "relaxed_in": "r²SCAN+U (U = 1 eV on Cr)", "starting_structure": "a calculated one from the Alexandria database"}, "values": {"mean_charges_e": {"Ba": 1.58, "La": 2.05, "Cr": 2.24, "O": -1.24}, "mean_basin_volumes_Å3": {"Ba": 23.1, "La": 17.1, "Cr": 6.2, "O": 13.4}}, "ground_state": {"method": "r²SCAN+U", "program": "our DFT code", "energy_above_hull_meV_per_atom": 146, "magnetic_order": "ferromagnetic"}, "notes_on_the_results": {"notes": ["The remaining notes are on the crystal's structure and ground state.", "The crystal's relaxation began in space group Fm-3m with 10 atoms in the primitive cell, and didn't keep that symmetry.", "In our tests on oxides of tetravalent or pentavalent Cr, so narrow a gap in r²SCAN with a U was typically a quarter of HSE06's. So it may be several times too narrow, though the only one that we could set against measurement was too wide."]}, "run_times": {"this_property": ["Our DFT code, r²SCAN+U single point with Bader charges (20 atoms, 256 k-points, spin-polarised): 1.9 min on 16 vCPUs (Intel Xeon)."]}}